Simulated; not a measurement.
{"step": "cyclo[C(CH2CH3)CH2CH2CH2CH2]* → cyclo[C(CH2CH3)CH2CH2CH2CH]* + H*", "face": "NiAl(100)", "about": "Part of a network of reactions for the thermal atomic layer deposition of NiAl on itself. The slab was cut from the crystal at rev-vdW-DF2's lattice (a = 2.881 Å), and is 8.6 Å thick, with its lowest 57% of atoms held and Al outermost. In rev-vdW-DF2 its surface energy is 26% above that of the lowest face that was tried, (110), at chemical potentials midway between those of the film's equilibria with its two neighbouring solids. In rev-vdW-DF2's tests of this slab with Cl, CO and an adatom, a finer k-mesh than the energies' moved an energy of adsorption by up to 0.02 eV (1.4%), a wider cell (where the site was the same) by 0.007 eV (0.4%), and more held layers by 0.03 eV (1.9%), where the percentages are of those energies' mean size.", "method": "Plane-wave PAW DFT in our DFT code. rev-vdW-DF2 made the structures and vibrations, from starts that learned potentials proposed, and r²SCAN+rVV10, optB88-vdW and RPBE are single points on those structures. optB88-vdW is close kin to rev-vdW-DF2, so their agreement shows little, and RPBE has no dispersion, so it binds large fragments too weakly. A star marks what is adsorbed. Each fragment is alone in its cell on a clean face, where a film that grows is crowded and rough. Energies are electronic, with no zero-point energy unless they say so. The slab is Al48Ni36, with its lowest 48 atoms held, in a cell of 1.00 nm² by 27.5 Å, with a dipole correction. Its k-mesh is 2×2 shifted for structures and 3×3 shifted for energies, which are extrapolated from a Gaussian smearing of 0.2 eV. Each energy had a search for lower electronic states. rev-vdW-DF2's also tested for a magnet, and the other methods have spin only where it found one. Wavenumbers are with the slab held still, so by the reduced mass the stretch of a bond to one of its atoms is too low, by up to about half where that atom is much the lighter. Reactants and products are each at their lowest found, and apart, from runs that aren't among those timed here. Atoms count as bonded within 1.22 times the sum of their covalent radii plus 0.1 Å, and hollows of different stacking aren't told apart.", "search": "The learned potential PET-MAD began 18 scans and 40 guesses with the bonds half made, and refined the lowest, which it also tried at 24 other places. Another learned potential climbed from 32 copies of the lowest tops. DFT tried 3 of the lowest paths, and a lower one may exist. Moves between sites and conformers are taken to be faster than the step. One calculator jumped between all these structures, which is the likely cause of any warning on its trajectory's energy.", "known_errors": ["Against 15 barriers of small molecules on Ru, Rh, Ir and NiAl, derived from measurements (three are those of functionals that match molecular beams, one of them RPBE), the mean absolute error was 0.41 eV (46% of the mean size) in rev-vdW-DF2, 0.50 (55%) in r²SCAN+rVV10, 0.35 (39%) in optB88-vdW and 0.16 (18%) in RPBE. On average rev-vdW-DF2 put the 7 from the gas 0.56 eV (77%) too low, the 5 splittings on the surface 0.29 eV (31%) too low and the 3 recombinations 0.28 eV (22%) too high. In rev-vdW-DF2, 29 differences between them of over 0.2 eV (0.87 on average) were 58% off, and 86% had the right sign. So rev-vdW-DF2 missed our pass mark (0.2 eV and 25%, with differences under 50% off and 85% right in sign). RPBE met it. Trends between faces are barely tested. No measured case had a halogen, a precursor or a large ligand, or was on Mo or a silicide.", "A random 162 steps were searched again on PET-MAD alone, about three times as hard and from another seed. In rev-vdW-DF2 its top was over 0.1 eV lower (about 14% of a typical barrier) in 24, and that much higher in 11. Only 10 of the lower ones were converged saddles that lead to the products, and those were at most 0.5 eV lower.", "As a test of the program alone, VASP made r²SCAN+rVV10 single points on the same structures for 1099 steps of smaller fragments without spin. Its barriers differed from our DFT code's by a mean 0.004 eV (0.6% of their mean size), and by at most 0.03."], "outcome": "The top is a saddle that was converged on DFT's forces, with a negative curvature along its mode. DFT relaxations from its two sides gave the structures before and after it. Those could stop at 0.05 eV/Å, so either may be a shelf and no true minimum.", "top_above_the_reactants_eV": {"rev-vdW-DF2": 0.99, "r²SCAN+rVV10": 1.08, "optB88-vdW": 0.98, "RPBE": 1.01, "range": "0.10 eV, 10% of their mean size (0.10 eV without RPBE)"}, "reaction_energy_eV": {"rev-vdW-DF2": -0.58, "r²SCAN+rVV10": -0.6, "optB88-vdW": -0.63, "RPBE": -0.37, "range": "0.26 eV, 48% of their mean size (0.05 eV without RPBE)", "signs": "agree"}, "rates": {"about": "By transition-state theory, at kT/h over the highest in free energy of the top and the two sides, with no tunnelling, diffusion or count of equivalent paths. Where two fragments meet, a constant is per site, and is to be multiplied by both coverages. The adsorbate's atoms vibrate harmonically on a rigid slab, with imaginary modes and those under 50 cm⁻¹ raised to that, which understates the entropy of what is loosely bound.", "°C": [200, 300, 400], "forward": {"rev-vdW-DF2_zero_point_change_to_the_top_eV": -0.15, "rev-vdW-DF2_prefactor_over_the_top_at_300_°C_per_s": "2.4e+13", "log10_rate_constant_per_s": {"rev-vdW-DF2": [4.3, 5.9, 7.1], "r²SCAN+rVV10": [3.3, 5.2, 6.5], "optB88-vdW": [4.3, 6.0, 7.2], "RPBE": [4.1, 5.8, 7.0], "range": [1.0, 0.8, 0.7], "range_without_RPBE": [1.0, 0.8, 0.7]}}, "backward": {"rev-vdW-DF2_zero_point_change_to_the_top_eV": 0.02, "rev-vdW-DF2_prefactor_over_the_top_at_300_°C_per_s": "4.8e+13", "log10_rate_constant_per_s": {"rev-vdW-DF2": [-3.3, -0.3, 1.8], "r²SCAN+rVV10": [-4.4, -1.2, 1.1], "optB88-vdW": [-3.8, -0.7, 1.5], "RPBE": [-1.2, 1.4, 3.3], "range": [3.2, 2.6, 2.2], "range_without_RPBE": [1.1, 0.9, 0.7]}}}, "in_rev-vdW-DF2": {"apart": {"cyclo[C(CH2CH3)CH2CH2CH2CH2]*": "C to 1 Al", "cyclo[C(CH2CH3)CH2CH2CH2CH]*": "C to 1 Al (×2)", "H*": "H to 1 Al"}, "along_the_path": {"before": {"eV_against_the_top_on_the_structures_mesh": -0.99, "parting_C18–H19_Å": 1.12, "bonded": "C to 1 Al"}, "top": {"eV_against_the_top_on_the_structures_mesh": 0.0, "parting_C18–H19_Å": 1.87, "bonded": "C to 1 Al; H to 1 Al"}, "after": {"eV_against_the_top_on_the_structures_mesh": -0.55, "parting_C18–H19_Å": 2.91, "bonded": "H to 1 Al"}}, "at_the_top": {"bonds_to_the_slab_Å": {"C8–Al(s)": [2.42], "H19–Al(s)": [1.63]}, "own_bonds_Å": {"C1–C5": 1.53, "C5–C8": 1.53, "C8–C9": 1.54, "C9–C12": 1.53, "C12–C15": 1.54, "C8–C18": 1.41, "C15–C18": 1.5}, "bader_charge_e": -0.93, "bader_charges_e": {"C1": 0.03, "C5": 0.04, "C8": -0.33, "C9": 0.03, "C12": 0.03, "C15": 0.04, "C18": -0.03}, "work_function_eV": {"clean": 4.22, "with_it": 3.39}, "largest_move_of_a_slab_atom_Å": 0.2, "wavenumbers_cm-1": "472i 35 42 64 93 125 129 158 178 206 270 322 360 471 551 572 636 759 783 810 845 881 908 925 937 997 1018 1029 1043 1088 1109 1172 1188 1210 1249 1254 1265 1285 1302 1353 1383 1398 1407 1410 1435 1440 1450 1665 2800 2815 2894 2902 2921 2927 2929 2941 2995 3004 3008 3084", "structure_Å": "C1 0.00 0.00 4.34; H2 -0.53 -0.84 4.82; H3 1.08 -0.18 4.45; H4 -0.24 0.92 4.90; C5 -0.37 0.12 2.86; H6 -0.05 -0.82 2.36; H7 0.23 0.92 2.40; C8 -1.85 0.35 2.61; C9 -2.45 1.69 3.09; H10 -2.25 2.54 2.42; H11 -2.00 1.94 4.07; C12 -3.95 1.40 3.26; H13 -4.49 1.62 2.32; H14 -4.43 2.02 4.03; C15 -4.03 -0.11 3.55; H16 -4.94 -0.59 3.15; H17 -4.03 -0.31 4.64; C18 -2.75 -0.66 2.99; H19 -3.55 -1.76 1.70; H20 -2.41 -1.66 3.24; Al(s) -2.00 0.41 0.19; Al(s) -3.66 -2.03 0.09"}}, "run_times": ["a search for a fragment's poses with the learned potential PET-MAD (104 atoms): 656 s on 16 vCPUs (Intel Xeon).", "a search for a step's saddles with the learned potential PET-MAD (104 atoms): 1,726 s on 16 vCPUs (Intel Xeon).", "rev-vdW-DF2 search for a saddle and its ends in our DFT code, with the learned potential PET-MAD choosing the steps (104 atoms): 734 s on 16 vCPUs (AMD EPYC).", "rev-vdW-DF2 relaxation of a slab in our DFT code (84 atoms): 53 s on 16 vCPUs (Intel Xeon).", "rev-vdW-DF2 single point on a slab in our DFT code, with a search for lower electronic states, 3 runs (84 to 104 atoms): 37 to 281 s each on 16 vCPUs (AMD EPYC, Intel Xeon).", "r²SCAN+rVV10 single point on a slab in our DFT code, with a search for lower electronic states, 2 runs (84 to 104 atoms): 130 to 136 s each on 16 vCPUs (AMD EPYC).", "optB88-vdW single point on a slab in our DFT code, with a search for lower electronic states, 2 runs (84 to 104 atoms): 71 to 73 s each on 16 vCPUs (AMD EPYC, Intel Xeon).", "RPBE single point on a slab in our DFT code, with a search for lower electronic states, 2 runs (84 to 104 atoms): 44 to 93 s each on 16 vCPUs (Intel Xeon).", "searches for saddles and their ends with a learned potential, and not DFT (104 atoms): 13 s on one shared H100.", "rev-vdW-DF2 force constants of an adsorbate by finite differences in our DFT code, 4 runs (104 atoms): 339 to 1,004 s each on 16 vCPUs (AMD EPYC, Intel Xeon)."]}